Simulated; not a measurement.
{"formula": "C6H4Cl2N2O2", "space_group": "P2_1/c", "property": "band gap", "method": {"name": "HSE06, without phonons or spin–orbit coupling, but for the values that name the coupling", "program": "dft", "known_error": ""}, "notes": ["HSE06's band edges were sought on its k-mesh, at points where the ground state's bands lie at or near their edges, and where its own levels pointed to a narrower gap. So a place that symmetry doesn't fix is usually taken from those bands, and is only rough.", "Coordinates of k are in the reciprocal axes of the conventional cell."], "values": {"band_gap_eV": 2.49, "gap_type": "indirect, but nearly direct", "valence_top_at": "near k = (0.5, 0.39, 0)", "conduction_bottom_at": "zone-boundary point k = (0.5, 0, 0)", "least_direct_gap_eV": 2.52, "least_direct_gap_at": "zone-boundary point k = (0.5, 0, 0)", "band_gap_with_spin_orbit_eV": 2.49}, "structure": {"cell": {"a": 7.379, "b": 9.41, "c": 12.332, "beta": 119.47}, "sites": [["C", "4e", 0.1793, 0.1338, 0.4658], ["C", "4e", 0.1855, 0.0511, 0.372], ["C", "4e", 0.2392, 0.0722, 0.5789], ["C", "4e", 0.25, 0.5877, 0.8932], ["C", "4e", 0.3104, 0.5684, 0.103], ["C", "4e", 0.3181, 0.6541, 0.0099], ["H", "4e", 0.2342, 0.1313, 0.6523], ["H", "4e", 0.2555, 0.6478, 0.8202], ["H", "4e", 0.3875, 0.6611, 0.4522], ["H", "4e", 0.438, 0.6616, 0.6066], ["O", "4e", 0.3653, 0.5428, 0.3024], ["O", "4e", 0.4344, 0.7538, 0.7484], ["N", "4e", 0.3733, 0.6213, 0.2236], ["N", "4e", 0.3845, 0.7114, 0.5241], ["Cl", "4e", 0.0981, 0.1916, 0.9393], ["Cl", "4e", 0.1148, 0.1231, 0.2284]], "relaxed_in": "r²SCAN+rVV10", "starting_structure": "a measured one from the Crystallography Open Database"}, "ground_state": {"method": "r²SCAN+rVV10", "program": "dft", "energy_above_hull_meV_per_atom": 400, "band_gap_eV": 1.81, "magnetic_order": "none"}, "notes_on_the_results": {"notes": ["At their nearest, the two edges' k-points lie 0.26 Å⁻¹ apart.", "Spin–orbit coupling doesn't change the gap in r²SCAN on this structure, and so is taken not to change HSE06's."]}, "run_times": {"this_property": ["HSE06 single point with band energies (64 atoms, 12 k-points, bands at 7 k-points): 71 s on 32 vCPUs (Intel Xeon).", "r²SCAN single point, 2 runs (64 atoms): 17 s (12 k-points) and 37 s (60 k-points) on 16 vCPUs (Intel Xeon).", "r²SCAN single point with band energies, 3 runs (64 atoms, 12 k-points): from 6 s (bands at 9 k-points) to 52 s (bands at 61 k-points) on 16 vCPUs, summing to 1.8 min.", "r²SCAN+SOC single point with band energies (64 atoms, 12 k-points, with a search for the band edges over many further k-points): 46 s on 16 vCPUs (Intel Xeon).", "Together these used 93 vCPU-minutes.", "Of these, the runs added for a study of the band edges with spin–orbit coupling (methods run: r²SCAN, r²SCAN+SOC) used 55 vCPU-minutes.", "A calculation may also rest on runs that weren't added for it."]}}